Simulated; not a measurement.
{"formula": "Cd2Ge2AsP3", "space_group": "C2", "property": "quasiparticle band gap", "method": {"name": "G₀W₀ from r²SCAN, without phonons or spin–orbit coupling, but for the values that name the coupling", "program": "dft", "known_error": "In our tests on 44 semiconductors without heavy atoms, none an oxide, G₀W₀ from r²SCAN missed the measured band gap by 0.15 eV on average, and was more often too wide."}, "notes": ["For the gap with spin–orbit coupling, each band edge is moved as the coupling moves it in r²SCAN.", "The DFT code gives the quasiparticle levels, and our own scripts extrapolate them in plane waves and k-points and interpolate them onto a denser mesh of k-points."], "values": {"band_gap_eV": 1.33, "gap_type": "direct", "valence_top_at": "Γ", "conduction_bottom_at": "Γ", "least_direct_gap_eV": 1.33, "numerical_error_eV": 0.06, "quasiparticle_weight_at_valence_top": 0.76, "quasiparticle_weight_at_conduction_bottom": 0.78, "gap_between_the_same_states_in_r²SCAN_eV": 0.95, "gap_between_the_same_states_with_bare_exchange_eV": 6.1, "band_gap_with_spin_orbit_eV": 1.32, "least_direct_gap_with_spin_orbit_eV": 1.32}, "structure": {"cell": {"a": 12.357, "b": 5.797, "c": 5.834, "beta": 117.71}, "sites": [["Cd", "4c", 0.1293, 0, 0.8706], ["Ge", "4c", 0.1266, 0.4874, 0.3812], ["As", "2a", 0, 0.7151, 0], ["P", "2b", 0, 0.2738, 0.5], ["P", "4c", 0.2495, 0.2395, 0.2846]], "relaxed_in": "r²SCAN", "starting_structure": "a calculated one from the Open Quantum Materials Database"}, "ground_state": {"method": "r²SCAN", "program": "dft", "energy_above_hull_meV_per_atom": 3, "band_gap_eV": 0.95, "magnetic_order": "none"}, "notes_on_the_results": {"notes": ["On 64 k-points, with the screening and the empty bands cut off at 100 eV, G₀W₀'s gap is an unconverged 1.38 eV. Extrapolating the mesh, from 32 and 64 points, changes that by +0.04 eV. Extrapolating the basis, by runs with harder PAW files and cutoffs of up to 260 eV on a coarser mesh, and by a remainder that is fitted to higher cutoffs in small cells, changes it by −0.09 eV. The numerical error is about ±0.06 eV, mostly from the basis.", "Spin–orbit coupling changes r²SCAN's gap by under 0.02 eV."]}, "run_times": {"this_property": ["G₀W₀@r²SCAN quasiparticle energies with their ground state, 4 runs (8 atoms): from 22 s (4 k-points, 469 bands, 100 eV screening cutoff) to 1.8 min (32 k-points, 469 bands, 100 eV screening cutoff) on 4 vCPUs (Intel Xeon), summing to 3.8 min.", "G₀W₀@r²SCAN quasiparticle energies with their ground state, 2 runs (8 atoms): 25 s (4 k-points, 1,810 bands, 260 eV screening cutoff) and 37 s (4×4×4 k-mesh, 469 bands, 100 eV screening cutoff) on 16 vCPUs (AMD EPYC).", "r²SCAN single point with band energies (8 atoms, 128 k-points, bands at 24 k-points): 44 s on 4 vCPUs (Intel Xeon).", "r²SCAN+SOC single point with band energies (8 atoms, 75 k-points, with a search for the band edges over many further k-points): 3 s on one H100 GPU.", "Together these used 35 vCPU-minutes and 3 s of an H100."]}}